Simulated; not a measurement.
{"formula": "Fr3PtH5", "space_group": "P4/mbm", "property": "electric field gradients and quadrupole couplings", "method": {"name": "r²SCAN+rVV10", "program": "dft", "known_error": "In our tests on 74 crystals, 83 quadrupole couplings of various elements lay typically 10% from the measured ones, and within 25% four times in five, though small ones can be far off."}, "notes": ["The gradients are for atoms at rest. Vzz is the tensor's principal value of largest size. A coupling is the size of eQVzz/h, for the isotope's tabulated quadrupole moment Q (Stone, IAEA, INDC(NDS)-0833, 2021). A site's number counts its element's sites in the structure's order.", "Spin–orbit coupling is left out, which can move the gradients at and beside Pt. In our tests it moved some heavy elements' by next to nothing, and Bi's in Bi₂Se₃ by over half.", "We haven't compared a gradient at Fr1 and Fr2 with measurement, so the known error doesn't cover it.", "Our tests had no ²H.", "The remaining notes are on the crystal's structure and ground state.", "Nearly all the compounds of Fr from which the hull is built are copies of like elements' compounds, so a missing competing phase is likelier than usual.", "The gap in r²SCAN+rVV10 is typically 20 to 30% too narrow, by our tests."], "structure": {"cell": {"a": 8.164, "c": 6.287}, "sites": [["Fr", "2a", 0, 0, 0], ["Fr", "4h", 0.1843, 0.6843, 0.5], ["Pt", "2d", 0, 0.5, 0], ["H", "2b", 0, 0, 0.5], ["H", "8k", 0.3973, 0.8973, 0.1824]], "relaxed_in": "r²SCAN+rVV10", "starting_structure": "a guess, made by putting other elements into another crystal's structure, with its cell estimated from like compounds, by learned potentials and a fit to DFT's volumes"}, "values": {"sites": {"Fr1": {"Vzz_1e21_V_per_m2": -4.15, "asymmetry": 0.0}, "Fr2": {"Vzz_1e21_V_per_m2": -9.12, "asymmetry": 0.7}, "Pt": {"Vzz_1e21_V_per_m2": null}, "H1": {"Vzz_1e21_V_per_m2": -0.037, "asymmetry": 0.0, "Vzz_axis": "along c (towards a neighbouring Fr)", "isotope": "2H", "quadrupole_coupling_size_MHz": 0.0025, "highest_NQR_line_MHz": 0.0019}, "H2": {"Vzz_1e21_V_per_m2": 1.28, "asymmetry": 0.04, "Vzz_axis": "towards a neighbouring Pt", "isotope": "2H", "quadrupole_coupling_size_MHz": 0.089, "highest_NQR_line_MHz": 0.067}}}, "ground_state": {"method": "r²SCAN+rVV10", "program": "dft", "energy_above_hull_meV_per_atom": 0, "magnetic_order": "none"}, "notes_on_the_results": {"notes": ["In 10²¹ V/m², Vzz comes out as +70.8 (asymmetry 0.06) at Pt. That isn't given as a value, since it's what is left of large parts that cancel, on which our codes have disagreed."]}, "run_times": {"this_property": ["r²SCAN+rVV10 single point with electric field gradients (18 atoms, 96 k-points): 89 s on 4 vCPUs (Intel Xeon)."]}}